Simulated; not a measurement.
{"formula": "Ni6ZnIn", "space_group": "P4/mmm", "property": "electric field gradients and quadrupole couplings", "method": {"name": "r²SCAN", "program": "our DFT code", "known_error": "In our tests on 74 crystals, none a known magnet or with a U, 83 quadrupole couplings lay typically 10% from the measured ones, but small ones can be far off, and in four salts with nearly degenerate d orbitals Fe's Mössbauer splittings were mostly 1.6 to 3 times too large."}, "notes": ["The gradients are for atoms at rest. Vzz is the tensor's principal value of largest size. A coupling is the size of eQVzz/h, for the isotope's tabulated quadrupole moment Q (Stone, IAEA, INDC(NDS)-0833, 2021). A site's number counts its element's sites in the structure's order.", "Spin–orbit coupling is left out, which can move the gradients at and beside In. In our tests it moved some heavy elements' by next to nothing, and Bi's in Bi₂Se₃ by over half.", "The gradients are those of the magnetic state, whose order, uneven filling of the orbitals or slight distortion can give a site a gradient or an asymmetry that the structure's symmetry forbids. Where it makes a site's atoms differ, the largest is given. An NQR line leaves out the hyperfine field of that order, which would split it.", "The remaining notes are on the crystal's structure and ground state.", "r²SCAN can give a metal moments that are too large, or that the real one lacks, and can choose the wrong order."], "caution": "Some of these results are doubtful; see the notes after them.", "structure": {"cell": {"a": 5.142, "c": 3.588}, "sites": [["Ni", "2e", 0, 0.5, 0.5], ["Ni", "4j", 0.2396, 0.2396, 0], ["Zn", "1b", 0, 0, 0.5], ["In", "1d", 0.5, 0.5, 0.5]], "relaxed_in": "r²SCAN", "starting_structure": "a calculated one from the Alexandria database"}, "values": {"sites": {"Ni1": {"Vzz_1e21_V_per_m2": 0.81, "asymmetry": 0.96, "isotope": "61Ni", "quadrupole_coupling_size_MHz": 3.16, "highest_NQR_line_MHz": 1.81}, "Ni2": {"Vzz_1e21_V_per_m2": 0.37, "asymmetry": 0.22, "isotope": "61Ni", "quadrupole_coupling_size_MHz": 1.44, "highest_NQR_line_MHz": 0.726}, "Zn": {"Vzz_1e21_V_per_m2": -0.8, "asymmetry": 0.0, "isotope": "67Zn", "quadrupole_coupling_size_MHz": 2.35, "highest_NQR_line_MHz": 0.706}, "In": {"Vzz_1e21_V_per_m2": 2.53, "asymmetry": 0.0, "Vzz_axis": "along c", "isotope": "115In", "quadrupole_coupling_size_MHz": 47.3, "highest_NQR_line_MHz": 7.88}}}, "ground_state": {"method": "r²SCAN", "program": "our DFT code", "energy_above_hull_meV_per_atom": 59, "magnetic_order": "ferromagnetic"}, "notes_on_the_results": {"notes": ["By Löwdin's projections, In's p orbital along the axis of Vzz holds 0.86 electrons, and the two across it 0.93 each on average. These counts move charge from anions to cations, so they compare only between sites with like neighbours, and to about 0.03 electron. In our tests an imbalance of under 0.2 electron followed the gradient poorly.", "The gradient at Ni1 and Ni2 is less sure than the known error says. In our repeats of gradients over 0.3 × 10²¹ V/m² that passed our other checks, our DFT code's and VASP's sizes differed by over a quarter at 17 of 48 sites of Ni and 12 of 44 of Ir, against 4% of all others.", "At Ni1, Ni2 and Zn, a coarser mesh of k-points may change the gradient by up to a quarter, or by 0.04 × 10²¹ V/m² where it is small.", "Where the asymmetry is near 1, Vzz's sign and axis say little."]}, "run_times": {"this_property": ["Our DFT code, r²SCAN single point with electric field gradients, 2 runs (8 atoms, spin-polarised): 34 s (1,944 k-points) and 68 s (4,096 k-points) on 16 vCPUs (AMD EPYC).", "Our DFT code, r²SCAN single point (8 atoms, 882 k-points, spin-polarised): 63 s on 4 vCPUs (AMD EPYC).", "Together these used 31 vCPU-minutes."]}}